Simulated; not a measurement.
{"formula": "ZnMo2O7", "space_group": "P2_1", "property": "pair of antisites", "of": {"defect": "Mo and Zn on each other's sites", "charge": 0}, "method": {"name": "r²SCAN supercell, relaxed in a fixed cell", "program": "dft", "known_error": "It wasn't checked against measurement; in our tests larger cells changed it by up to 0.52 eV, and may change it by more where the two atoms aren't neighbours or leave their sites."}, "notes": ["Only the neutral defect was calculated, though in a crystal with a gap a charged one may cost less.", "An element's sites are numbered in the order in which the structure lists them.", "The remaining notes are on the crystal's structure and ground state.", "In a wide-gap oxide of Ti, V, Nb, Ta, Mo or W, the gap in r²SCAN is typically 0 to 15% below the measured edge of absorption, by our tests."], "caution": "Some of these results are doubtful; see the notes after them.", "structure": {"cell": {"a": 5.778, "b": 6.859, "c": 8.021, "beta": 109.59}, "sites": [["Zn", "2a", -0.1157, 0, 0.1164], ["Mo", "2a", 0.0175, 0.5234, 0.289], ["Mo", "2a", 0.5367, 0.4662, 0.714], ["O", "2a", 0.02, 0.4342, 0.0816], ["O", "2a", 0.1997, 0.0982, 0.2811], ["O", "2a", 0.1888, 0.8834, 0.6582], ["O", "2a", 0.1098, 0.2589, 0.7372], ["O", "2a", 0.304, 0.491, 0.4921], ["O", "2a", 0.3637, 0.7299, 0.2418], ["O", "2a", 0.4374, 0.5592, 0.8848]], "relaxed_in": "r²SCAN", "starting_structure": "a calculated one from the Materials Project"}, "values": {"energy_to_exchange_two_nearby_atoms_eV": null}, "ground_state": {"method": "r²SCAN", "program": "dft", "energy_above_hull_meV_per_atom": 70, "magnetic_order": "none"}, "notes_on_the_results": {"notes": ["Another defect let the crystal relax to a form that is 5 meV per atom lower, so the crystal is unstable at 0 K, and these numbers are for the undistorted form.", "Its energy isn't settled. Of the 23 atoms over 5.1 Å away, it moves 3 by more than the 0.5 Å that is allowed. The largest such move is O's 1.55 Å, so the supercell may be too small for it, or the crystal unstable. With both atoms back on their own sites, the supercell doesn't return to the crystal's state, but stays 0.26 eV above it. In a supercell of 80 atoms that repeats every 10.7 Å, the calculation gave 1.08 eV for the exchange of Mo2–Zn (3.17 Å). Relaxed again without the swap, the supercell stays 0.26 eV above the undistorted crystal, so the swap is set against the undistorted one, with only 0.05 eV taken off for that. A lone swap's energy in this crystal may be very different, so nothing here counts as a value. A learned potential (PET-OMat) gave DFT its first guess.", "The remaining notes are on the crystal's structure and ground state.", "The crystal's relaxation moved far from the starting structure."]}, "run_times": {"this_property": ["The learned potential PET-OMat, relaxations of a supercell with an antisite pair (80 atoms, 4 defect positions): 3.0 min on 16 vCPUs (Intel Xeon).", "r²SCAN relaxation in a fixed cell, 3 runs (80 atoms, 9 k-points): from 71 s (10 steps) to 2.1 min (19 steps) on 16 vCPUs (AMD EPYC), summing to 4.9 min.", "r²SCAN single point, 6 runs (80 atoms): from 26 s (12 k-points) to 54 s (9 k-points, spin-polarised) on 16 vCPUs (AMD EPYC), summing to 4.0 min.", "r²SCAN single point, 2 runs (20 atoms): 17 s (36 k-points) and 22 s (48 k-points) on 4 vCPUs (AMD EPYC).", "Together these used 3.2 vCPU-hours.", "Its runs, timed or not, include those on the perfect crystal."]}}